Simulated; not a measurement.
{"film": "amorphous In–Ga–Zn oxide (In:Ga:Zn = 2:1:3)", "defect": "one added H", "method": "Plane-wave PAW DFT in VASP 6.6.1, with the potentials In_d, Ga_d_GW, Zn, O and H, at 450 eV, in a periodic amorphous cell of about 72 metal atoms, made self-consistent at the one k-point (¼, ¼, ¼). Each run begins with a rough one in PBEsol, which in a charged cell gives a BRMIX warning, as it starts from neutral atoms. Every run is a single point at a structure that r²SCAN relaxed in our DFT code, in a cell that a learned potential had quenched. A defect's structure is a minimum from a search about one site. It needn't be the lowest there, nor its charge the stable one. The cell has one defect for about 100 O, and a uniform background cancels any charge. Its O are matched to the perfect film's by the least movement, which also names any vacant site, and a distance from the defect is from the nearest of that site and its H. The O K edge is the absorption of X-rays by one O's 1s electron, in the dipole approximation, as the mean of three polarisations. The cell is made self-consistent, without spin, with a whole 1s electron or half of one taken from that O and from the cell, in the meta-GGA r²SCAN or LAK. With that density held, the empty levels are found at four special k-points. A line's energy is its level, plus the cost in total energy of the whole hole in the same functional, plus one constant for each method, which puts crystalline ZnO's highest peak at 537.6 eV, the median of seven published spectra, which span 1.1 eV. Lines are Gaussians, 1 eV wide at half height, and there are no vibrations or excitations of a second electron. Everything is for 528 to 548 eV. The edge is where the cross-section first reaches 0.25 Mb, the mean energy is weighted by it, and a peak is a maximum that stands out by 3% of the highest. An initial-state shift is the depth of r²SCAN's 1s level with no hole, less the mean in the perfect cell. For that, the levels of the half of the atoms that lie furthest from the defect are aligned with the perfect cell's. The O is the hydroxyl's, or at a vacancy the one within 4 Å whose level the vacancy changes most, up or down. It's compared with the O at the same site of the perfect film. A film's spectrum would be the mean over all its O. The initial-state shifts aren't corrected for the charged defect's periodic images or background. In, Ga and Zn count as bonded to O within 2.65, 2.35 and 2.5 Å, and to H within 2.45, 2.2 and 2.25, and H to O within 1.3.", "film's_making": "The film is modelled by 7 cubic, periodic and stoichiometric cells of 162 atoms, with no surface and no hydrogen of their own. A learned potential cooled each from a melt, at 10 K/ps from 1,900 to 700 K, at no pressure. 3 more of this film's cells were dropped for beginning to crystallise. r²SCAN relaxed the cells to zero pressure, though a cube keeps a shear stress of about 1 GPa, and aged them: it put a vacancy (neutral, and +2) or a proton at each O, or a hydride beside each metal atom, relaxed, undid that and relaxed again, and kept any form that was over 0.04 eV lower with no O–O or metal–metal bond. A wider search can still find lower ones. A sputtered or ALD film isn't made so, and its structure may differ.", "known_errors": "At three sites in r²SCAN with a whole hole, a 3×3×3 mesh in place of the four k-points changed the cross-section by 1% on average, and moved the edge and peaks by at most 0.1 eV, though a faint peak can come or go. No larger cell was tried, and no second code has repeated a spectrum.", "lab_check": "Six measured peaks of crystalline β-Ga₂O₃, In₂O₃ and Mg(OH)₂ were compared with our nearest ones. On the scale that we had fixed beforehand, from the highest peaks of ZnO and MgO, r²SCAN's with a whole hole were 1.0 eV off on average, or 30% of the peaks' spacing, which misses our bar of 15%. That matched different peaks of MgO, so after seeing the spectra we set the scale here on ZnO alone. On it the miss is 0.5 eV (15%) with a whole hole in either functional, which is no fresh test. Half a hole does as well on the oxides, but gives no separate first peak in the hydroxide. The heights weren't checked, and we found no measured spectrum of a film like these or of a defect.", "series": "O K edges: added H atoms in amorphous In–Ga–Zn oxide (In:Ga:Zn = 2:1:3)", "cell": {"name": "cell 3, site 121", "atoms_with_no_defect": "In24 Ga12 Zn36 O90", "side_Å": 12.69, "film's_density_g/cm³": 6.06}, "charge": "+1", "hydrogen_is": "a hydroxyl", "atoms_within_4_Å_of_the_defect_or_described_below,_by_their_numbers_in_this_cell,_xyz_in_Å": "H 162: 0.00 0.00 0.00; O 81: 0.01 0.95 0.21; O 143: 1.57 -1.48 0.35; In 22: -0.27 1.87 -1.68; O 126: -0.95 -0.94 -2.22; In 19: 2.27 0.33 1.33; In 0: -1.09 1.24 2.23; Zn 66: 0.30 -2.65 1.16; O 94: 0.75 0.47 2.86; Zn 40: -1.57 -2.41 -1.18; O 116: -2.73 0.25 1.55; Zn 58: 0.79 -0.76 -3.04; O 121: 1.28 1.14 -2.81; O 132: -1.25 -2.24 2.28; O 89: 3.53 0.58 -0.31; Ga 32: 2.63 -2.33 -0.87; O 128: -3.20 -1.75 -0.08; Ga 30: -2.83 -1.57 1.76; O 123: 2.65 -1.29 -2.40; O 149: -0.51 -3.78 -0.21; O 152: -1.94 1.54 -2.93; O 125: -0.01 3.82 -1.18", "O": "atom 81", "is": "a hydroxyl's O", "neighbours_(and_how_many_O_each_metal_has)": "In at 2.12 Å (4 O), In at 2.32 Å (5 O), In at 2.60 Å (6 O); H at 0.973 Å", "from_the_defect_Å": 0.97, "in_the_perfect_film": "In at 2.04 Å (4 O), In at 2.13 Å (5 O), In at 2.18 Å (6 O)", "moved_from_there_Å": 0.24, "initial-state_shift_in_r²SCAN_eV": 1.29, "of_which_the_change_from_the_perfect_film_eV": 1.48, "absorption_in_the_perfect_film": {"cross-section_in_Mb_at_every_0.5_eV_from_528_eV": {"r²SCAN, whole hole": "0.00 0.00 0.00 0.01 0.04 0.13 0.31 0.55 0.68 0.67 0.63 0.65 0.67 0.73 0.71 0.66 0.65 0.65 0.74 0.84 0.86 0.77 0.59 0.44 0.36 0.34 0.33 0.34 0.34 0.35 0.35 0.33 0.33 0.35 0.33 0.31 0.29 0.30 0.32 0.32 0.32", "r²SCAN, half a hole": "0.00 0.00 0.00 0.02 0.07 0.18 0.37 0.60 0.71 0.67 0.67 0.71 0.76 0.80 0.78 0.75 0.69 0.76 0.92 1.04 1.11 1.00 0.79 0.60 0.48 0.44 0.43 0.42 0.44 0.44 0.40 0.39 0.40 0.39 0.36 0.33 0.33 0.35 0.34 0.33 0.33", "LAK, whole hole": "0.00 0.00 0.00 0.01 0.06 0.16 0.33 0.55 0.66 0.64 0.64 0.69 0.72 0.76 0.71 0.65 0.64 0.63 0.71 0.80 0.80 0.70 0.55 0.42 0.35 0.32 0.33 0.34 0.35 0.35 0.34 0.33 0.33 0.33 0.32 0.30 0.29 0.30 0.32 0.33 0.31"}, "peaks_in_eV_(and_Mb)": {"r²SCAN, whole hole": "532.1 (0.69), 534.6 (0.74), 537.9 (0.86)", "r²SCAN, half a hole": "532.0 (0.71), 534.4 (0.80), 538.0 (1.11)", "LAK, whole hole": "532.1 (0.66), 534.5 (0.76), 537.7 (0.81)"}, "edge_eV": {"r²SCAN, whole hole": 530.87, "r²SCAN, half a hole": 530.71, "LAK, whole hole": 530.81}, "mean_energy_eV": {"r²SCAN, whole hole": 538.0, "r²SCAN, half a hole": 538.07, "LAK, whole hole": 537.93}}, "absorption_with_the_defect": {"cross-section_in_Mb_at_every_0.5_eV_from_528_eV": {"r²SCAN, whole hole": "0.00 0.00 0.00 0.00 0.00 0.00 0.00 0.00 0.02 0.09 0.24 0.50 0.75 0.96 1.10 1.08 0.96 0.90 0.89 0.86 0.89 0.95 1.07 1.06 0.81 0.55 0.40 0.35 0.33 0.32 0.34 0.34 0.30 0.27 0.28 0.29 0.32 0.37 0.39 0.38 0.36", "r²SCAN, half a hole": "0.00 0.00 0.00 0.00 0.00 0.00 0.00 0.01 0.03 0.10 0.27 0.47 0.61 0.65 0.70 0.80 0.88 0.91 0.88 0.84 0.82 0.93 1.25 1.51 1.37 0.97 0.70 0.57 0.47 0.46 0.47 0.42 0.37 0.35 0.33 0.34 0.38 0.41 0.41 0.39 0.39", "LAK, whole hole": "0.00 0.00 0.00 0.00 0.00 0.00 0.00 0.00 0.03 0.10 0.22 0.47 0.78 1.05 1.18 1.12 0.98 0.89 0.88 0.83 0.86 0.90 0.97 0.98 0.79 0.55 0.40 0.34 0.33 0.32 0.33 0.34 0.31 0.27 0.27 0.29 0.31 0.36 0.38 0.38 0.36"}, "peaks_in_eV_(and_Mb)": {"r²SCAN, whole hole": "535.1 (1.11), 539.2 (1.10)", "r²SCAN, half a hole": "536.4 (0.91), 539.6 (1.52)", "LAK, whole hole": "535.0 (1.18), 539.3 (1.00)"}, "edge_eV": {"r²SCAN, whole hole": 533.03, "r²SCAN, half a hole": 532.96, "LAK, whole hole": 533.09}, "mean_energy_eV": {"r²SCAN, whole hole": 538.88, "r²SCAN, half a hole": 539.47, "LAK, whole hole": 538.82}}, "change_from_the_perfect_film_eV": {"edge": {"r²SCAN, whole hole": 2.16, "r²SCAN, half a hole": 2.25, "LAK, whole hole": 2.28}, "mean energy": {"r²SCAN, whole hole": 0.88, "r²SCAN, half a hole": 1.4, "LAK, whole hole": 0.89}}, "run_times": ["r²SCAN ground state, with core levels and field gradients, in VASP, 2 runs (162 to 163 atoms): 523 to 637 s each on 16 vCPUs (AMD EPYC, Intel Xeon).", "r²SCAN single point with a core hole, and its absorption at that density, in VASP, 2 runs (162 to 163 atoms): 2,088 to 2,190 s each on 16 vCPUs (AMD EPYC).", "r²SCAN single point with half a core hole, and its absorption at that density, in VASP, 2 runs (162 to 163 atoms): 1,784 to 1,844 s each on 16 vCPUs (AMD EPYC, Intel Xeon).", "LAK single point with a core hole, and its absorption at that density, in VASP, 2 runs (162 to 163 atoms): 1,798 to 2,287 s each on 16 vCPUs (AMD EPYC).", "LAK ground state, with core levels and field gradients, in VASP, 2 runs (162 to 163 atoms): 573 to 962 s each on 16 vCPUs (AMD EPYC, Intel Xeon)."]}